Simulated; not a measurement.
{"material": "amorphous Hf₆₂La₃₀Ta₈ oxide", "nominal_atomic_percent": {"Hf": 21.45, "La": 10.38, "O": 65.4, "Ta": 2.77}, "how_its_cells_were_made": "The learned potential PET-MAD-S 1.6 cooled 6 melts of about 102 atoms (starting temperature 4400 to 4500 K) at 97 to 99 K/ps, with its pressure corrected to DFT's, to 45% of their starting temperature, and then to 300 K in a few ps. VASP, in r²SCAN+rVV10 without spin, then relaxed each glass's atoms and volume at 0 K. Springs kept the hot anions from pairing. So fast a quench leaves more disorder than a real glass has, and the composition may really crystallise or unmix.", "cell": "Number 6 of 6. One cell's values scatter about the glass's.", "atoms_in_the_cell": {"Hf": 21, "La": 9, "O": 63, "Ta": 3}, "structure": {"method": "A learned potential's quench, last relaxed in r²SCAN+rVV10 by our DFT code.", "cubic_cell_side_angstrom": 10.949, "positions_angstrom": {"Hf": [[4.75, 4.5, 8.11], [9.48, 1.06, 6.64], [8.57, 4.12, 7.64], [3.13, 9.12, 5.21], [3.04, 1.32, 5.5], [6.87, 4.84, 10.31], [0.27, 9.0, 10.38], [1.36, 0.36, 8.02], [4.24, 1.11, 2.77], [10.23, 5.76, 10.21], [10.73, 2.11, 10.32], [6.86, 9.93, 5.79], [2.49, 7.46, 8.47], [4.09, 9.66, 10.15], [1.5, 6.72, 4.79], [9.62, 5.32, 5.06], [9.23, 3.5, 1.69], [7.12, 1.32, 0.38], [3.52, 2.11, 10.13], [4.83, 4.34, 1.54], [6.25, 9.35, 1.67]], "La": [[0.97, 4.16, 7.54], [1.14, 0.23, 2.25], [2.85, 7.59, 1.89], [10.25, 8.57, 6.99], [1.34, 3.98, 2.71], [7.2, 8.1, 8.9], [5.78, 6.64, 5.16], [10.16, 8.05, 2.69], [6.54, 3.06, 4.7]], "O": [[0.78, 6.42, 9.09], [1.63, 2.59, 9.61], [7.78, 4.83, 5.82], [2.77, 10.58, 6.56], [9.53, 8.53, 9.24], [0.28, 0.1, 10.63], [2.47, 8.29, 10.43], [8.11, 10.65, 1.26], [9.9, 4.12, 3.44], [1.94, 2.09, 6.96], [4.38, 3.95, 10.37], [0.99, 6.37, 2.86], [10.88, 2.12, 1.6], [10.43, 7.22, 4.99], [8.38, 5.76, 9.31], [5.85, 5.98, 8.87], [5.69, 7.67, 2.7], [10.82, 4.33, 0.56], [4.76, 2.98, 2.98], [5.11, 9.01, 5.33], [7.6, 0.74, 9.44], [5.32, 1.03, 10.24], [8.54, 10.23, 6.98], [4.15, 9.61, 1.3], [0.9, 9.12, 1.41], [4.26, 8.44, 8.57], [10.45, 1.25, 8.42], [5.13, 4.52, 6.19], [0.13, 10.85, 6.33], [3.06, 5.55, 7.98], [3.49, 7.03, 4.48], [5.9, 10.87, 7.33], [7.97, 0.81, 4.96], [7.59, 2.17, 7.06], [6.07, 9.26, 10.58], [1.94, 7.83, 6.53], [6.76, 3.54, 8.79], [4.5, 2.4, 8.17], [10.44, 7.3, 0.45], [9.9, 5.62, 7.07], [1.09, 9.28, 8.5], [4.93, 1.4, 4.95], [8.31, 5.23, 0.98], [3.14, 1.65, 1.14], [6.49, 3.25, 0.72], [7.28, 8.07, 6.49], [8.35, 6.44, 3.64], [3.11, 5.2, 1.76], [2.22, 2.04, 3.84], [7.32, 9.65, 3.66], [3.22, 10.7, 3.89], [9.85, 3.11, 6.32], [5.82, 5.96, 0.69], [8.05, 2.09, 2.61], [6.1, 5.07, 3.16], [2.97, 0.21, 9.37], [8.8, 2.41, 10.93], [0.93, 4.86, 5.19], [7.86, 8.01, 1.36], [5.98, 0.48, 2.1], [10.11, 3.81, 9.04], [10.07, 10.54, 3.34], [1.58, 8.7, 3.95]], "Ta": [[7.16, 6.44, 2.15], [8.36, 0.23, 3.13], [6.29, 1.44, 8.33]]}}, "density": {"method": "The volume that VASP's r²SCAN+rVV10 gave after the learned potential's quench.", "known_error": "It was 4% from the measured density (root mean square) in 45 oxide glasses and dense films.", "g_per_cm3": 8.29}, "thermal_conductivity": {"method": "Calculated by the harmonic theory of Allen and Feldman, in r²SCAN+rVV10 without spin, by our plane-wave PAW DFT code. That relaxed the cell's atoms again at its volume, to 0.003 eV/Å, and found its force constants by perturbation theory, at 500 eV and Γ. They were interpolated to 4×4×4 wavevectors, with the long-ranged forces of the Born charges. A mode's diffusivity sums its couplings to the others by the heat flux, and we gave that sum's delta function a Gaussian's standard deviation of 1.1 meV, which is four spacings of the lower half of the modes. The modes have Bose–Einstein statistics, and the structure is frozen at every temperature. Anharmonicity, the long free paths of sound waves, any electrons' heat and a film's interfaces are left out.", "known_error": "It usually reads low, and it failed its check on films. For about 55 bulk oxide glasses at room temperature, it gave a median 0.8 of the measured value, and 0.65 to 1.1 for eight in ten. About a quarter of those were measured as diffusivities, which we multiplied by our own heat capacities. For 19 oxide and nitride films the median was 0.8 too, but that range was 0.5 to 1.6, and it predicted the changes between one laboratory's films no better than assuming none. In–Zn and In–Ga–Zn oxides read 0.45 to 0.75, and no oxide of Hf or Zr could be checked. Other temperatures are nearly unchecked, and the cold values can be much lower still, as Si₃N₄'s was at 100 K.", "at_300_k_w_per_m_k": 0.752, "along_x_y_and_z_at_300_k_w_per_m_k": [0.738, 0.753, 0.763], "by_temperature_w_per_m_k": {"100 K": 0.395, "150 K": 0.531, "200 K": 0.63, "250 K": 0.701, "300 K": 0.752, "400 K": 0.814, "500 K": 0.848, "600 K": 0.869}}, "dielectric_response": {"method": "Perturbation theory in r²SCAN+rVV10 by our DFT code, on a shifted 2×2×2 mesh, with the ions' part from the harmonic modes at Γ. One soft mode can dominate that part in a cell.", "known_error": "These weren't themselves checked against measurements. In 356 oxide cells both constants were a median 2% above those of a method in VASP, whose static constant erred by about 25% against measured oxides. That one was 1.6 to 1.8 times too high for five of nine films with much La or Zr, and only 0.4 to 0.6 of the four highest measured constants, those of Nb₂O₅, SrTa₂O₆, LaLuO₃ and a bismuth borate.", "electronic_dielectric_constant": 4.25, "static_dielectric_constant": 21.6, "mean_born_charges_e": {"Hf": 4.87, "La": 4.27, "O": -2.49, "Ta": 5.4}}, "run_times": ["r²SCAN+rVV10 relaxation, perturbation theory with a field and Allen–Feldman sums in our DFT code (96 atoms): 796 s on 16 vCPUs (AMD EPYC)."]}